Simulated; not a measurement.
{"formula": "Ti4InC2Bi", "space_group": "P-6m2", "property": "electric field gradients and quadrupole couplings", "method": {"name": "r²SCAN", "program": "dft", "known_error": "In our tests on 74 crystals, 83 quadrupole couplings of various elements lay typically 10% from the measured ones, and within 25% four times in five, though small ones can be far off."}, "notes": ["The gradients are for atoms at rest. Vzz is the tensor's principal value of largest size. A coupling is the size of eQVzz/h, for the isotope's tabulated quadrupole moment Q (Stone, IAEA, INDC(NDS)-0833, 2021, and for Bi arXiv:2503.19488). A site's number counts its element's sites in the structure's order. The gradients are calculated with harder PAW data than usual, which can change the gradients at elements other than Bi by about a tenth.", "Spin–orbit coupling is left out, which can move the gradients at and beside In and Bi. In our tests it moved some heavy elements' by next to nothing, and Bi's in Bi₂Se₃ by over half."], "caution": "Some of these results are doubtful; see the notes after them.", "values": {"sites": {"Ti1": {"Vzz_1e21_V_per_m2": 3.09, "asymmetry": 0.0, "isotope": "49Ti", "quadrupole_coupling_size_MHz": 18.4, "highest_NQR_line_MHz": 3.95}, "Ti2": {"Vzz_1e21_V_per_m2": 2.5, "asymmetry": 0.0, "isotope": "49Ti", "quadrupole_coupling_size_MHz": 15.0, "highest_NQR_line_MHz": 3.2}, "In": {"Vzz_1e21_V_per_m2": -26.9, "asymmetry": 0.0, "isotope": "115In", "quadrupole_coupling_size_MHz": 502, "highest_NQR_line_MHz": 83.7}, "C": {"Vzz_1e21_V_per_m2": 0.22, "asymmetry": 0.0}, "Bi": {"Vzz_1e21_V_per_m2": -58.9, "asymmetry": 0.0, "Vzz_axis": "along c", "isotope": "209Bi", "quadrupole_coupling_size_MHz": 601, "highest_NQR_line_MHz": 100}}}, "structure": {"cell": {"a": 3.207, "c": 13.897}, "sites": [["Ti", "2g", 0, 0, 0.3282], ["Ti", "2h", "1/3", "2/3", 0.1729], ["In", "1a", 0, 0, 0], ["C", "2i", "2/3", "1/3", 0.2513], ["Bi", "1d", "1/3", "2/3", 0.5]], "relaxed_in": "r²SCAN", "starting_structure": "a calculated one from the Open Quantum Materials Database"}, "ground_state": {"method": "r²SCAN", "program": "dft", "energy_above_hull_meV_per_atom": 49, "magnetic_order": "none"}, "notes_on_the_results": {"notes": ["By Löwdin's projections, Bi's p orbital along the axis of Vzz holds 1.40 electrons, and the two across it 1.07 each on average. These counts move charge from anions to cations, so they compare only between sites with like neighbours, and to about 0.03 electron. In our tests such counts followed large changes of a gradient, but not always those of about 10%.", "At Ti1, Ti2, In and C, a coarser mesh of k-points may change the gradient by up to a quarter, or by 0.04 × 10²¹ V/m² where it is small."]}, "run_times": {"this_property": ["r²SCAN single point with electric field gradients (8 atoms, 3,750 k-points, 800 eV cutoff): 35 s on 16 vCPUs (AMD EPYC).", "r²SCAN single point with electric field gradients (8 atoms, 2,000 k-points, 800 eV cutoff): 71 s on 4 vCPUs (AMD EPYC).", "r²SCAN single point (8 atoms, 900 k-points): 31 s on 4 vCPUs (AMD EPYC).", "Together these used 16 vCPU-minutes."]}}